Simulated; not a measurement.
{"formula": "CaRuF6", "space_group": "P312", "property": "a calculation that gave no result", "of": {"calculation": "the phonons' Boltzmann equation", "settings": {"functional": "r2SCAN", "temperature": 300, "grain": 100}}, "method": {"name": "the phonons' Boltzmann equation, for the crystal as relaxed in r²SCAN", "program": "dft"}, "notes": ["The remaining notes are on the crystal's structure and ground state.", "r²SCAN can choose the wrong magnetic order, or give one to a crystal that really has none."], "caution": "Some of these results are doubtful; see the notes after them.", "structure": {"cell": {"a": 5.152, "c": 5.043}, "sites": [["Ca", "1a", 0, 0, 0], ["Ru", "1d", "1/3", "2/3", 0.5], ["F", "6l", 0.0351, 0.366, 0.2721]], "relaxed_in": "r²SCAN", "starting_structure": "a calculated one from the Alexandria database"}, "ground_state": {"method": "r²SCAN", "program": "dft", "energy_above_hull_meV_per_atom": 0, "magnetic_order": "antiferromagnetic", "kind_of_order_is_decided_in_this_method": false}, "notes_on_the_results": {"notes": ["Those differ slightly, which adds to the error of any difference between the runs, and can by itself fail a check.", "The conductivity isn't settled, since in 2 of the 22 pairs of displaced supercells the electrons settled with other magnetic moments than the crystal's at rest, and the calculation of 1 more failed.", "The remaining notes are on the crystal's structure and ground state.", "The magnetic order is undecided, since the lowest states are too close to rank with confidence.", "In its magnetic order, a distortion strains the crystal by up to 0.9% and shifts atoms by up to 0.03 Å, which is averaged out in the structure that is given.", "Without a U, the gap in r²SCAN of a compound with moments on an open d shell can be several times too narrow.", "The ground state leaves out spin–orbit coupling, which is strong on Ru, and can change or remove the moments, and with them the order and any gap."]}, "run_times": {"this_calculation": ["Drawing of randomly displaced supercells: 2 s on 4 vCPUs (AMD EPYC).", "r²SCAN single point, 44 runs (spin-polarised): from 42 s (96 atoms, 4 k-points) to 11 min (160 atoms, 12 k-points) on 16 vCPUs, summing to 2.1 h.", "r²SCAN single point, with its SCF unconverged, 4 runs (160 atoms, spin-polarised): from 13 min (4 k-points) to 2.2 h (2×2×2 k-mesh) on 16 vCPUs, summing to 3.6 h.", "r²SCAN single point, 2 runs (4 k-points, spin-polarised): 13 min (96 atoms) and 82 min (160 atoms) on 32 vCPUs (AMD EPYC).", "r²SCAN single point (160 atoms, 2×2×2 k-mesh, spin-polarised): 2.4 h on 16 vCPUs (Intel Xeon).", "r²SCAN single point, out of memory, 2 runs (160 atoms, 2×2×2 k-mesh, spin-polarised): 1 s each on 32 vCPUs (AMD EPYC).", "Together these used 180 vCPU-hours."]}}